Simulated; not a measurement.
{"formula": "Nb2Ru3Zn2", "space_group": "C2/m", "property": "Bader charges", "method": {"name": "r²SCAN, with Bader's analysis of the density", "program": "our DFT code", "known_error": "In our tests on over 100 crystals, our DFT code's and VASP's mean charges of an element differed by 0.01 e in the median, and by about 0.3 e at most, in perchlorates, where our DFT code's match a calculation with all the electrons."}, "notes": ["Sites are numbered by element in the order of the structure's list, and are given only where an element's atoms differ by 0.05 e or more.", "A Bader charge is not an oxidation state: in a salt it's usually smaller, and in an alloy it also counts how the atoms share the space.", "Our own script averages the atoms' charges, and gives any maximum of the density on a bond between two like atoms of a non-metal or metalloid to those atoms.", "Electrons between the atoms, as in an electride, count as an atom's unless the density has a maximum there."], "values": {"mean_charges_e": {"Nb": 1.26, "Ru": -0.86, "Zn": 0.02}, "charges_of_unlike_sites_e": {"Ru1": -0.73, "Ru2": -0.92}, "mean_basin_volumes_Å3": {"Nb": 13.1, "Ru": 17.9, "Zn": 13.2}}, "structure": {"cell": {"a": 7.621, "b": 4.4, "c": 7.196, "beta": 118.38}, "sites": [["Nb", "4i", 0.2599, 0, 0.8379], ["Ru", "2a", 0, 0, 0], ["Ru", "4i", 0.4483, 0, 0.2563], ["Zn", "4i", 0.1806, 0, 0.4069]], "relaxed_in": "r²SCAN", "starting_structure": "a calculated one from the Alexandria database"}, "ground_state": {"method": "r²SCAN", "program": "our DFT code", "energy_above_hull_meV_per_atom": 80, "magnetic_order": "none"}, "run_times": {"this_property": ["Our DFT code, r²SCAN single point with Bader charges (7 atoms, 847 k-points): 16 s on 16 vCPUs (Intel Xeon)."]}}